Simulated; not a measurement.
{"formula": "La2YCu", "space_group": "P4mm", "property": "relaxed structure and formation energy", "method": {"name": "r²SCAN", "program": "dft", "known_error": "On alloys and other crystals with few anions or none in our tests, it missed measured formation enthalpies by 0.05 eV per atom and volumes by 1.5% on average. Its competing phases and elements may have used any of our builds. Put on one zero, their energies agreed within 0.13 meV per atom in nine of ten, but about one magnetic run in fifty ended in another state."}, "notes": ["A learned potential took the relaxation's first steps, and DFT finished it. No distortion of lower symmetry was looked for, except any that an order of spins or orbitals brings, so the crystal may be unstable against one.", "The hull is built from a list of measured and predicted phases of these elements, in the same method. Most of those were relaxed by a learned potential and then loosely by DFT, which in a few left the potential's cell as it was.", "In our tests the cohesive energies of 22 transition metals missed by 0.4 eV per atom on average, and a compound carries its elements' errors in proportion.", "The states at the Fermi level are averaged over about 0.1 eV.", "A label such as La1 counts that element's sites, in the structure's order.", "The formation energy is relative to double hcp La, hcp Y (ferromagnetic in r²SCAN, unlike the real metal; the moments lower that metal by about 40 meV per Y atom) and fcc Cu.", "Our list of phases has no other structure of this formula, so none was compared."], "caution": "Some of these results are doubtful; see the notes after them.", "structure": {"cell": {"a": 3.627, "c": 8.912}, "sites": [["La", "1a", 0, 0, 0], ["La", "1b", 0.5, 0.5, 0.312], ["Y", "1a", 0, 0, 0.6104], ["Cu", "1b", 0.5, 0.5, 0.782]], "relaxed_in": "r²SCAN", "before_relaxation": {"source": "a calculated one from the Alexandria database", "space_group": "P4mm", "cell": {"a": 3.619, "c": 8.951}, "sites": [["La", "1a", 0, 0, 0], ["La", "1b", 0.5, 0.5, 0.3124], ["Y", "1a", 0, 0, 0.616], ["Cu", "1b", 0.5, 0.5, 0.7882]]}}, "values": {"formation_energy_eV_per_atom": -0.066, "energy_above_hull_meV_per_atom": 55, "cohesive_energy_eV_per_atom": 4.04, "band_gap_eV": 0.0, "states_at_fermi_level_per_eV_per_atom": 0.92, "unenhanced_sommerfeld_coefficient_mJ_per_K2_per_mol_of_atoms": 2.16, "density_g_per_cm3": 6.1, "volume_Å3_per_atom": 29.3, "magnetic_order": "antiferromagnetic", "kind_of_order_is_decided_in_this_method": true, "net_moment_μB_per_formula_unit": 0.0, "dimensions_of_bonding": 3, "is_polar": true, "nearest_neighbours_Å": {"Y–Cu": 2.99, "La–Cu": 3.22, "La–La": 3.63}, "neighbours": {"La1": "4 Cu at 3.22 Å, 1 Y at 3.47 Å and 8 La (4 at 3.63 and 4 at 3.78 Å)", "La2": "8 La (4 at 3.63 and 4 at 3.78 Å) and 4 Y at 3.69 Å", "Y": "4 Cu at 2.99 Å, 5 La (1 at 3.47 and 4 at 3.69 Å) and 4 Y at 3.63 Å", "Cu": "4 Y at 2.99 Å and 4 La at 3.22 Å"}, "shortest_distances_of_other_pairs_Å": {"Cu–Cu": 3.63}, "lowest_mixture_of_other_formulas": [{"formula": "YCu", "space_group": "Pnma", "share_of_atoms": 0.5, "formation_energy_eV_per_atom": -0.242, "structure_is_from": "the Materials Project"}, {"formula": "La", "share_of_atoms": 0.5}], "energy_above_that_mixture_meV_per_atom": 55}, "notes_on_the_results": {"notes": ["Only some starts reach its moments, and DFT often gives such a metal moments that the real one lacks, so this one's may not be real.", "Against the structure on which the magnetic orders were first compared, the lowest one's relaxation strains the crystal by up to 2.6% and shifts atoms by up to 0.08 Å."]}, "run_times": {"relaxation_and_ground_state": ["The learned potential PET-MAD, first guess at the structure, which DFT may not use (4 atoms): 9 s on 4 vCPUs (Intel Xeon).", "r²SCAN single point, 15 runs: from 6 s (4 atoms, 256 k-points, light settings) to 94 s (8 atoms, 128 k-points, spin-polarised, light settings) on 4 vCPUs (AMD EPYC), summing to 7.2 min.", "r²SCAN single point (8 atoms, 1,024 k-points, spin-polarised): 70 s on 16 vCPUs (AMD EPYC).", "r²SCAN relaxation (4 atoms, 324 k-points, 5 steps): 15 s on 4 vCPUs (AMD EPYC).", "r²SCAN relaxation, 6 runs: from 15 s (4 atoms, 1,690 k-points, 4 steps) to 3.1 min (8 atoms, 1,024 k-points, spin-polarised, 5 steps) on 16 vCPUs (AMD EPYC), summing to 6.2 min.", "r²SCAN single point with band energies (8 atoms, 1,024 k-points, bands at 124 k-points, spin-polarised): 76 s on 16 vCPUs (AMD EPYC).", "Together these used 2.8 vCPU-hours."]}}